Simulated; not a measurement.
{"formula": "Ag2AlSbSe4", "space_group": "P1", "property": "Mössbauer parameters", "of": {"nucleus": "121Sb"}, "method": {"name": "r²SCAN+rVV10", "program": "dft", "known_error": "In our tests its isomer shifts missed 16 measured ones by 0.5 mm/s on average, and its quadrupole couplings missed 83 measured ones of various elements, three of them Sb's, by 10% in the median."}, "notes": ["The parameters are for atoms at rest. Velocities are for the γ ray of 37.13 keV. The coupling is eQVzz, for the ground level's tabulated quadrupole moment Q of −543 mb (Stone, IAEA, INDC(NDS)-0833, 2021).", "The isomer shift is against InSb, from the density at the nucleus by a straight line that is fitted to the measured shifts of 16 sites. In our tests that line put InSb itself at +0.47 mm/s, and not at zero. How well it ranks similar crystals hasn't been tested.", "Spin–orbit coupling is left out, which can move the gradients at and beside Sb. In our tests it moved some heavy elements' by next to nothing, and Bi's in Bi₂Se₃ by over half.", "The remaining notes are on the crystal's structure and ground state.", "r²SCAN+rVV10 puts Cu's and Ag's filled d levels too high, so such a compound's gap is typically 0.6 to 1.1 eV too narrow, and can close."], "caution": "The crystal's structure or ground state is in some doubt; see the notes after the results.", "structure": {"cell": {"a": 5.296, "b": 6.348, "c": 6.963, "alpha": 73.33, "beta": 66.5, "gamma": 91.36}, "sites": [["Ag", "1a", 0, 0, 0], ["Ag", "1a", 0.169, 0.7369, 0.5325], ["Al", "1a", 0.4588, 0.4712, 0.0587], ["Sb", "1a", 0.6204, 0.2241, 0.5496], ["Se", "1a", 0.1102, 0.1372, 0.2955], ["Se", "1a", 0.3749, 0.7735, 0.8175], ["Se", "1a", 0.631, 0.6264, 0.2638], ["Se", "1a", 0.8324, 0.3437, 0.7946]], "relaxed_in": "r²SCAN+rVV10", "starting_structure": "a calculated one from the Alexandria database"}, "values": {"sites": {"Sb": {"isomer_shift_mm_per_s": -5.98, "quadrupole_coupling_mm_per_s": 4.5, "Vzz_1e21_V_per_m2": -10.3, "asymmetry": 0.18, "Vzz_axis": "at 40° to its shortest bond (to Se)"}}}, "ground_state": {"method": "r²SCAN+rVV10", "program": "dft", "energy_above_hull_meV_per_atom": 86, "magnetic_order": "none"}, "notes_on_the_results": {"notes": ["By Löwdin's projections, Sb's valence shell holds 1.87 s and 2.49 p electrons, of which the p orbital along the axis of Vzz holds 0.90 electrons, and the two across it 0.80 each on average. These counts move charge from anions to cations, so they compare only between sites with like neighbours, and to about 0.03 electron. In our tests an imbalance of under 0.2 electron followed the gradient poorly. In a few test crystals an s electron was worth about −19 mm/s of shift, and a p electron +1.", "The remaining notes are on the crystal's structure and ground state.", "The crystal's relaxation moved far from the starting structure."]}, "run_times": {"this_property": ["r²SCAN+rVV10 single point with electric field gradients (8 atoms, 180 k-points): 15 s on 16 vCPUs (AMD EPYC).", "r²SCAN+rVV10 single point (8 atoms, 180 k-points): 20 s on 16 vCPUs (AMD EPYC).", "Together these used 9.3 vCPU-minutes."]}}